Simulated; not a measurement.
{"stack_from_the_bottom_up": "Mo(110) | about 45 O atoms per nm² | W(110)", "subject": "The electrical resistance and the adhesion of a join that holds foreign atoms, such as an etch, a precursor or the air leaves, as at the floor of a via in a chip's wiring.", "series": ["Mo(110) | about 45 O atoms per nm² | another conductor (what changes is that conductor, and with it the match of the lattices)", "W(110) | about 45 O atoms per nm² | another conductor (what changes is that conductor, and with it the match of the lattices)", "O between Mo(110) and W(110) (what changes is its amount)"], "method": {"structure": "Plane-wave PAW r²SCAN in our DFT code, at 0 K, with a smooth cutoff centred on 540 eV and no spin–orbit coupling. The slab has 110 atoms and 56 Å², with vacuum beyond it and a dipole correction. Its crystals share one plane lattice, at which each bulk was relaxed along the normal. Each lead's outer planes keep that bulk's spacing, and the upper ones move as one block. The rest was relaxed with 14 k-points in the plane and 0.2 eV of Gaussian smearing, with spin. The candidate forms were ranked without spin, and only the lowest few were tried with it.", "search": "The learned potentials PET-MAD-XS and PET-MAD proposed forms, in 2,835 relaxations and short anneals. Those varied each crystal's translation and twin, the foreign atoms' places, and the number of each lead's atoms at its face (by whole formula units), which come from or go to its bulk. The first, independent searches ended 0.11, 0.29, 0.33 and 0.40 J/m² over PET-MAD's lowest, and others went on from their forms, so a lower one may well exist. r²SCAN relaxed 12 forms, and the lowest that kept both leads' crystals whole is given. The faces, their orientation and the repeat were chosen, and the foreign atoms were kept at the join and from forming a gas's molecules, so their loss wasn't tried.", "resistance": "Landauer transmission at zero bias between two semi-infinite perfect crystals, from plane-wave PAW DFT in our DFT code, in r²SCAN, PBEsol and LDA, all on one structure. The junction's potential comes from a slab of 190 atoms, with about 15 Å or more of each crystal, k-points that span 38 Å or more, a Gaussian smearing of 0.1 eV and no search for lower electronic states. Each crystal's potential comes from a bulk run of its own. The plane waves fade out smoothly around 540 eV in r²SCAN, 510 eV in PBEsol and 540 eV in LDA. The conductance per area, G, is averaged over the electrons' energies at 300 K, with the atoms at rest, and is summed over 100 inequivalent k-points in r²SCAN, on a fixed mesh of 14×14. With G₁ and G₂ the perfect crystals' ballistic conductances, the specific resistance is 1/G − (1/G₁ + 1/G₂)/2, a formula that takes the arriving electrons' directions to be randomised. G is both spins' sum, as if they mixed freely in the crystals. 1 fΩ m² is 10⁻¹⁵ Ω m².", "adhesion": "The work of separation is the least that was found for a cut at the join, with the foreign atoms free to take any place on either face, so a fast crack may need more. The leads' atoms only relax after each such move, though that can rebuild a face. None comes from or goes to the bulk on parting, so the faces keep any vacancies of the join. The potentials relaxed 695 partings, and r²SCAN their best 6. Those came from two independent searches, whose works differed by 0.09 J/m² (12.5%). They tried other places for the foreign atoms only in cuts that ran among them or within about a plane of the nearest, though then from any depth, and only relaxed the other cuts. Each half keeps the stack's plane lattice, and was shaken and relaxed by r²SCAN, with no other search for reconstructions. The energies are single points with 32 k-points and 0.15 eV of smearing, extrapolated to none, each with a search for lower electronic states, which tries other magnetic orders in r²SCAN only. PBEsol and RPBE use r²SCAN's structures, scaled evenly to their own mean volume of the two leads."}, "checks_and_errors": {"resistance": "This method missed its lab check. On sharp joins of 27 pairs of elemental metals, the main method differed from the resistances measured in cold, mostly sputtered multilayers by a factor of 1.8 on average, with 16 too high, and several off by over threefold. A magnet counted by a quarter of the sum of its two spins' resistances. Without the 4 pairs that mix most in those samples the mean factor was 1.6. Where two pairs' measurements differ by over 75%, it ordered them rightly 83% of the time. Through a layer of h-BN it was many orders of magnitude under the one measurement, whose transferred sheet may not have been in clean contact. We found no usable measurement for a conducting liner, a residue or a compound's join. As a second code, SIESTA with TBtrans repeated 88 of our smaller junctions in PBEsol, on the same structures and by the same formula. Of those, 53 had a liner or residue, and 81 were drawn at random. It gave no result on 2 more. It hadn't finished 2 more. Our DFT code's whole resistance differed from SIESTA's by a median 1.9%, and by at most 17%.", "adhesion": "Works of adhesion missed our lab check, on 12 similar pairs, nearly all with Cu. Clean cells at 0 K differed from the measurements, most of which were made hot, by 99% of their size on average (10 too high).", "our_tests_of_these_stacks": "In 12 stacks, longer leads with refined k-points moved the resistance by under 4%, but by 9% through graphene. In eight, denser k-points moved the work by under 1%. The structure is far less sure. Nearly tied forms have differed twofold in resistance. In ten such joins a repeat of 1.6 to 2 times the area, with nearly the same amount, changed the resistance by a median 11% and by up to 33%. It changed the work by a median 11% and by up to 43%, except that the weakest join's doubled. Those changes include any misses of the searches. In 12 drawn at random, a search of twice the effort from another seed ended over 0.01 J/m² lower twice and higher twice, by up to 0.09 J/m² (about 4% of a typical work). ", "limits": "A join with foreign atoms is in the lowest form that was found with the conductors' faces free to rearrange, and not as a process would leave it. Leads of one conductor are aligned or twinned, so their clean join has no ordinary grain boundary and little or no resistance, whereas two conductors' has its own. The repeat is too small for wide islands. Semilocal functionals can make an oxide or a halide conduct too well."}, "layers_in_r²SCAN": {"lower Mo": {"crystal": "bcc", "surface_cells": 8, "principal_strains_in_the_plane_percent": [0.3, 0.3], "strain_along_the_normal_percent": -0.3}, "O": {"atoms": {"O": 25}, "atoms_per_nm2": 44.3, "range_of_their_heights_A": 7.32}, "upper W": {"crystal": "bcc", "surface_cells": 8, "principal_strains_in_the_plane_percent": [-0.3, -0.3], "strain_along_the_normal_percent": 0.2, "least_angle_between_its_closest_rows_and_those_of_the_crystal_below_deg": 0}, "atoms_added_to_the_lower_and_the_upper_lead's_perfect_face": [5, 0]}, "resistance": {"by_method": {"r²SCAN": {"specific_resistance_fOhm_m2": 24.6, "conductance_per_fOhm_m2": 0.03898, "perfect_crystal's_ballistic_conductance_per_fOhm_m2": {"lower Mo": 1.15, "upper W": 0.807}, "percent_of_channels_reflected": {"lower Mo": 96.6, "upper W": 95.2}, "percent_that_must_reflect_for_want_of_a_channel_at_the_same_wavevector_of_this_cell": {"lower Mo": 30.0, "upper W": 1.0}, "specific_resistance_by_spin_fOhm_m2": {"up": 27.3, "down": 208}, "change_in_the_resistance_on_every_other_k_point_percent": 0.8}, "PBEsol": {"specific_resistance_fOhm_m2": 6.7, "conductance_per_fOhm_m2": 0.1301, "perfect_crystal's_ballistic_conductance_per_fOhm_m2": {"lower Mo": 1.19, "upper W": 0.888}, "percent_of_channels_reflected": {"lower Mo": 89.1, "upper W": 85.3}, "percent_that_must_reflect_for_want_of_a_channel_at_the_same_wavevector_of_this_cell": {"lower Mo": 27.0, "upper W": 2.0}, "specific_resistance_by_spin_fOhm_m2": {"up": 14.0, "down": 12.8}, "change_in_the_resistance_on_every_other_k_point_percent": 0.5}, "LDA": {"specific_resistance_fOhm_m2": 6.13, "conductance_per_fOhm_m2": 0.1412, "perfect_crystal's_ballistic_conductance_per_fOhm_m2": {"lower Mo": 1.21, "upper W": 0.921}, "percent_of_channels_reflected": {"lower Mo": 88.3, "upper W": 84.7}, "percent_that_must_reflect_for_want_of_a_channel_at_the_same_wavevector_of_this_cell": {"lower Mo": 25.0, "upper W": 2.0}, "specific_resistance_by_spin_fOhm_m2": {"up": 12.4, "down": 12.2}, "change_in_the_resistance_on_every_other_k_point_percent": 0.9}}, "range_across_methods_as_percent_of_their_mean": 148.1, "what_it_adds_to_a_via_of_10_by_10_nm_in_r²SCAN_ohm": 246, "spin": "r²SCAN's resistance is with spin, and with moments of up to 1.4 μB at or near the join. Without spin the same structure has 7.29 fΩ m² (70% less). PBEsol and LDA kept moments too, so the value without spin needn't be the truer one.", "r²SCAN_without_spin": {"specific_resistance_fOhm_m2": 7.29, "conductance_per_fOhm_m2": 0.1199, "perfect_crystal's_ballistic_conductance_per_fOhm_m2": {"lower Mo": 1.15, "upper W": 0.807}, "percent_of_channels_reflected": {"lower Mo": 89.6, "upper W": 85.1}, "percent_that_must_reflect_for_want_of_a_channel_at_the_same_wavevector_of_this_cell": {"lower Mo": 30.0, "upper W": 1.0}, "change_in_the_resistance_on_every_other_k_point_percent": 1.9}}, "adhesion": {"the weakest cut": {"work_of_separation_J_m2": {"r²SCAN": 0.74, "PBEsol": 0.49, "RPBE": -0.01}, "O_atoms_on_each_half": {"lower": 17, "upper": 8}, "outer_layers_of_each_relaxed_half_ending_at_its_face": {"lower": "3 Mo / 8 O + 3 Mo (over 1.3 Å) / 1 O", "upper": "8 W / 8 W / 8 O"}, "work_functions_of_the_parted_faces_in_r²SCAN_eV": {"lower half": 5.51, "upper half": 6.43}}}, "other_low_forms": [{"r²SCAN_energy_over_the_given_form_J_m2": 0.007, "r²SCAN_specific_resistance_fOhm_m2": 34.3}, {"r²SCAN_energy_over_the_given_form_J_m2": 0.135, "atoms_added_to_the_lower_and_the_upper_lead's_perfect_face": [4, 0], "r²SCAN_specific_resistance_fOhm_m2": 27.1}], "with_copper_for_comparison": {"Cu(111) | about 45 O atoms per nm² | Cu(111)": {"specific_resistance_fOhm_m2": {"r²SCAN": 25.1, "PBEsol": 12.0, "LDA": 11.5}, "work_of_separation_J_m2": {"r²SCAN": 0.93, "PBEsol": 0.71, "RPBE": 0.34}, "notes": ["On parting, 4 Cu of the leads moved by over 1 Å (up to 1.6), and the work includes whatever that rebuilding gains.", "r²SCAN's resistance is with spin, and with moments of up to 0.6 μB at or near the join. Without spin the same structure has 12.2 fΩ m² (51% less). PBEsol kept moments too, so the value without spin needn't be the truer one."]}}, "bonds_and_charges_in_r²SCAN": {"O": {"its_atoms": {"O": {"atoms": 25, "mean_bader_charge_e": -1.13, "mean_hirshfeld_moment_muB": 0.02}}, "their_neighbours": {"O-O": {"shortest_A": 2.57}, "O-Mo": {"shortest_A": 1.82, "within_2.53_A": {"for_each_atom": 2.4, "mean_A": 2.08}}, "O-W": {"shortest_A": 2.0, "within_2.53_A": {"for_each_atom": 1.0, "mean_A": 2.11}}}, "the_leads'_atoms_within_its_range_of_heights": {"Mo": {"atoms": 13, "mean_bader_charge_e": 1.51, "mean_hirshfeld_moment_muB": 0.39}}, "the_leads'_atoms_that_it_touches_beyond_that_range": {"Mo": {"atoms": 3, "mean_bader_charge_e": 0.22, "mean_hirshfeld_moment_muB": 0.0}, "W": {"atoms": 8, "mean_bader_charge_e": 0.89, "mean_hirshfeld_moment_muB": 0.01}}}, "the leads' deeper relaxed planes": {"lower Mo": {"Mo": {"atoms": 13, "mean_bader_charge_e": 0.03, "mean_hirshfeld_moment_muB": 0.0}}, "upper W": {"W": {"atoms": 16, "mean_bader_charge_e": 0.03, "mean_hirshfeld_moment_muB": 0.0}}}, "net_bader_charge_e_per_nm2": {"O": -49.8}}, "notes": ["From the bottom up, the repeat's layers of atoms around the O are 8 Mo / 8 Mo / 1 O / 7 Mo / 8 O / 3 Mo / 8 O + 1 Mo (over 0.8 Å) / 2 Mo / 8 O / 8 W / 8 W, with 2.2, 1.4, 0.9, 1.3, 1.4, 1.1, 1.1, 1.6, 1.3 and 2.2 Å between their mean heights. One plane there is crossed by no bond of under 3.15 Å between the leads' atoms.", "On parting, 1 Mo of the leads moved by over 1 Å (up to 1.7), and the work includes whatever that rebuilding gains.", "A small or negative work, as in RPBE, is unsure, since these methods have no long-range dispersion and only r²SCAN relaxed the gap. A negative one can mean that the rearranged halves lie lower, or that the faces repel at that gap in that method.", "In PBEsol and LDA: some or all of the moments that the run started with faded.", "In LDA: the program warned of changed order.", "The largest moment between the leads is 1.4 μB in r²SCAN, 0.9 μB in PBEsol and 0.2 μB in LDA.", "r²SCAN found moments of up to 1.4 μB in the stack and 1.2 μB in the lower half, counting the slab's far faces.", "PBEsol found moments of up to 0.7 μB in the stack, counting the slab's far faces.", "RPBE found moments of up to 1.2 μB in the stack and 0.8 μB in the lower half, counting the slab's far faces."], "structure": {"about": "The relaxed slab. Its first 16 atoms and its next 16 are perfect crystal, which the lower and the upper lead continue.", "cell_A": [[7.7401, 0.0, 0.0], [2.58, 7.2975, 0.0], [0.0, 0.0, 41.0]], "atoms_A": [["Mo", 5.16, 3.649, 8.722], ["Mo", 5.16, 6.385, 8.722], ["Mo", 2.58, 1.824, 8.722], ["Mo", 2.58, 4.561, 8.722], ["Mo", 0.0, 0.0, 8.722], ["Mo", 7.74, 2.737, 8.722], ["Mo", 7.74, 5.473, 8.722], ["Mo", 5.16, 0.912, 8.722], ["Mo", 6.45, 4.561, 6.5], ["Mo", 3.87, 0.0, 6.5], ["Mo", 3.87, 2.737, 6.5], ["Mo", 3.87, 5.473, 6.5], ["Mo", 1.29, 0.912, 6.5], ["Mo", 1.29, 3.649, 6.5], ["Mo", 9.03, 6.385, 6.5], ["Mo", 6.45, 1.824, 6.5], ["W", 2.621, 1.822, 29.846], ["W", 5.201, 6.383, 29.846], ["W", 5.201, 3.646, 29.846], ["W", 5.201, 0.91, 29.846], ["W", 7.781, 5.471, 29.846], ["W", 7.781, 2.734, 29.846], ["W", 0.041, -0.003, 29.846], ["W", 2.621, 4.558, 29.846], ["W", 3.911, 2.734, 32.092], ["W", 3.911, -0.003, 32.092], ["W", 6.491, 4.558, 32.092], ["W", 6.491, 1.822, 32.092], ["W", 9.071, 6.383, 32.092], ["W", 1.331, 3.646, 32.092], ["W", 1.331, 0.91, 32.092], ["W", 3.911, 5.471, 32.092], ["Mo", 1.143, 1.182, 15.445], ["Mo", 9.004, 3.838, 15.512], ["Mo", 8.81, 6.571, 15.275], ["Mo", 6.41, 4.736, 15.403], ["Mo", 3.645, 0.09, 15.282], ["Mo", 3.784, 2.869, 15.382], ["Mo", 3.778, 5.626, 15.482], ["Mo", 2.551, 1.88, 13.18], ["Mo", 2.538, 4.603, 13.19], ["Mo", 2.634, 7.231, 13.103], ["Mo", 7.696, 2.783, 13.274], ["Mo", 7.711, 5.474, 13.152], ["Mo", 5.137, 1.011, 13.212], ["Mo", 5.123, 3.71, 13.188], ["Mo", 5.121, 6.422, 13.144], ["Mo", 3.865, 2.742, 10.941], ["Mo", 3.879, 5.449, 10.917], ["Mo", 1.286, 0.93, 10.934], ["Mo", 9.017, 3.647, 10.96], ["Mo", 9.021, 6.388, 10.929], ["Mo", 6.453, 1.824, 10.953], ["Mo", 6.448, 4.564, 10.94], ["Mo", 3.872, 0.012, 10.95], ["W", 8.979, 6.516, 23.062], ["W", 9.002, 3.796, 23.077], ["W", 1.232, 1.041, 23.185], ["W", 3.799, 5.592, 23.07], ["W", 3.817, 2.871, 23.069], ["W", 3.836, 0.145, 23.087], ["W", 6.4, 4.696, 23.19], ["W", 6.381, 1.941, 23.089], ["W", 0.013, 0.022, 25.349], ["W", 2.603, 4.588, 25.332], ["W", 2.608, 1.859, 25.348], ["W", 5.176, 6.418, 25.344], ["W", 5.172, 3.673, 25.35], ["W", 5.181, 0.938, 25.335], ["W", 7.771, 5.508, 25.35], ["W", 7.758, 2.77, 25.345], ["W", 1.327, 0.914, 27.603], ["W", 3.908, 5.475, 27.6], ["W", 3.908, 2.739, 27.601], ["W", 3.906, 0.002, 27.601], ["W", 6.489, 4.563, 27.603], ["W", 6.488, 1.827, 27.601], ["W", 9.068, 6.387, 27.602], ["W", 1.327, 3.65, 27.6], ["O", 2.117, 5.339, 19.05], ["Mo", 8.853, 6.701, 18.148], ["O", 8.063, 2.424, 16.76], ["O", 2.811, 1.34, 16.64], ["Mo", 1.141, 1.099, 20.244], ["Mo", 6.354, 2.108, 17.871], ["O", 1.882, 2.637, 19.376], ["O", 5.566, 3.3, 21.802], ["O", 7.299, 0.813, 19.221], ["O", 2.672, 6.936, 16.623], ["O", 5.522, 5.951, 21.838], ["O", 5.338, 0.573, 16.669], ["O", 2.313, 0.045, 19.336], ["O", 5.499, 6.042, 16.735], ["Mo", 6.4, 4.729, 20.28], ["O", 8.087, 2.299, 21.828], ["O", 2.972, 6.948, 21.782], ["O", 5.48, 0.517, 21.856], ["O", 8.146, 5.24, 16.705], ["O", 5.565, 3.208, 16.465], ["O", 2.914, 4.145, 21.818], ["O", 7.999, 5.011, 21.783], ["Mo", 3.152, 3.84, 18.855], ["Mo", 3.812, 0.267, 18.148], ["O", 2.824, 1.384, 21.82], ["O", 3.025, 4.099, 16.886], ["O", 6.947, 1.122, 14.537], ["O", 4.441, 2.037, 18.681], ["O", 4.69, 4.623, 19.439], ["O", 6.935, 3.403, 19.134], ["O", 7.23, 6.197, 19.328]]}, "run_times": ["r²SCAN relaxation of a bulk crystal, in our DFT code, 2 runs (1 atoms): 4 to 5 s each on 8 vCPUs (AMD EPYC).", "r²SCAN relaxation of the bulk crystals on their common plane lattice, in our DFT code (1 atoms): 26 s on 16 vCPUs (AMD EPYC).", "search for the stack's forms with the learned potentials PET-MAD-XS and PET-MAD, 10 runs (110 to 111 atoms): 1,431 to 5,872 s each on 16 vCPUs (AMD EPYC, Intel Xeon).", "r²SCAN relaxation of the stack, in our DFT code, 17 runs (109 to 111 atoms): 41 to 250 s each on one H200.", "r²SCAN single point of a strained bulk crystal, in our DFT code, 2 runs (1 atoms): 30 to 31 s each on 16 vCPUs (AMD EPYC).", "r²SCAN single point, in our DFT code, 11 runs (48 to 110 atoms): 35 to 290 s each on one H200.", "search for the weakest cut with the learned potentials PET-MAD-XS and PET-MAD, 2 runs (110 atoms): 448 to 490 s each on 16 vCPUs (AMD EPYC).", "r²SCAN relaxation of one of the parted halves, in our DFT code, 13 runs (46 to 64 atoms): 9 to 24 s each on one H200.", "PBEsol relaxation of a bulk crystal, in our DFT code (1 atoms): 7 s on 8 vCPUs (AMD EPYC).", "PBEsol relaxation of a bulk crystal, in our DFT code (1 atoms): 5 s on 16 vCPUs (AMD EPYC).", "PBEsol single point, in our DFT code, 3 runs (48 to 110 atoms): 14 to 33 s each on one H200.", "RPBE relaxation of a bulk crystal, in our DFT code (1 atoms): 6 s on 8 vCPUs (AMD EPYC).", "RPBE relaxation of a bulk crystal, in our DFT code (1 atoms): 6 s on 16 vCPUs (AMD EPYC).", "RPBE single point, in our DFT code, 3 runs (48 to 110 atoms): 18 to 32 s each on one H200.", "r²SCAN transmission in our DFT code, 3 runs (189 to 190 atoms): 215 to 224 s each on one H200.", "PBEsol transmission in our DFT code (190 atoms): 214 s on one H200.", "LDA transmission in our DFT code (190 atoms): 255 s on one H200.", "r²SCAN transmission in our DFT code (190 atoms): 107 s on one H100."]}